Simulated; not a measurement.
{"formula": "Ag2P2O5F2", "space_group": "C2/c", "property": "band gap under pressure", "method": {"name": "r²SCAN+rVV10, from cells of slightly less and more volume with the shape and atoms relaxed, at 0 K", "program": "dft", "known_error": "In our tests of r²SCAN on nine mostly stiff crystals without moments, the gap's dE/d ln V was on average 1.0 eV from the measured one and its dE/dP 7 meV per GPa, though a soft crystal's error per GPa can be many times that."}, "notes": ["The remaining notes are on the crystal's structure and ground state.", "r²SCAN+rVV10 puts Cu's and Ag's filled d levels too high, so such a compound's gap is typically 0.8 to 1.5 eV too narrow, and can close."], "values": {"gap_slope_with_pressure_meV_per_GPa": 30.3, "gap_slope_with_log_volume_eV": -1.1, "least_direct_gap_slope_with_log_volume_eV": -1.1, "hydrostatic_bulk_modulus_GPa": 36.2}, "structure": {"cell": {"a": 11.863, "b": 7.425, "c": 6.522, "beta": 90.94}, "sites": [["Ag", "8f", 0.1389, 0.1289, 0.3741], ["P", "8f", 0.1043, 0.2924, 0.8688], ["O", "4e", 0, 0.6158, 0.25], ["O", "8f", 0.0628, 0.177, 0.0388], ["O", "8f", 0.1864, 0.2136, 0.7233], ["F", "8f", 0.1559, 0.4684, 0.9595]], "relaxed_in": "r²SCAN+rVV10", "starting_structure": "a guess, made by putting other elements into another crystal's structure, and relaxing or resizing it with learned potentials"}, "ground_state": {"method": "r²SCAN+rVV10", "program": "dft", "energy_above_hull_meV_per_atom": 2, "band_gap_eV": 2.47, "magnetic_order": "none"}, "notes_on_the_results": {"notes": ["With 2% less and more volume (steps of 0.02 in ln V), and the shape and atoms relaxed, the pressure changes by +0.80 and −0.65 GPa, which is a bulk modulus of 36.2 GPa. Each 1% of volume changes a by 0.23%, b by 0.76% and c by 0.02%, and the angles too.", "The r²SCAN+rVV10 gap changes by +23 meV when squeezed and by −21 meV when stretched, so dE/d ln V is −1.10 eV and dE/dP is 30.3 meV per GPa.", "The gap stays direct, so the least direct gap has nearly the same slope."]}, "run_times": {"this_property": ["r²SCAN+rVV10 relaxation in a fixed cell, 9 runs (22 atoms, 144 k-points): from 12 s (1 step) to 61 s (7 steps) on 16 vCPUs (AMD EPYC), summing to 5.0 min.", "r²SCAN+rVV10 single point with band energies, 3 runs (22 atoms, bands at 50 k-points): from 9 s to 10 s (both of those: 30 k-points) on 16 vCPUs (AMD EPYC), summing to 29 s.", "Together these used 88 vCPU-minutes."]}}